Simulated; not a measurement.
{"formula": "Dy2FeGa8", "space_group": "P4/mmm", "property": "magnetic ground state among collinear orders", "method": {"name": "r²SCAN", "program": "our DFT code", "known_error": "On metals of V to Ni other than oxides and halides in our tests, it told rightly whether a magnet has a net moment or is an antiferromagnet in 82 of 96, made strong magnets' net moments 14% too large on average, and gave moments to 13 of 22 that have no magnetic order. Its competing phases and elements may have used one too. Put on one zero, their energies agreed within 0.13 meV per atom in nine of ten, but about one magnetic run in fifty ended in another state."}, "notes": ["The moments are spins alone, and a site's is that within a sphere whose radius is about 0.4 of its atom's shortest bond.", "Dy is calculated as trivalent, with its 4f electrons held in the core, so their moment and levels are left out. Its PAW file is pslibrary's, regenerated with an added f projector that was set by agreement with VASP.", "r²SCAN puts the magnetic metals Cr, Fe and Co too low in energy beside many of their compounds, so one that has been made can seem unstable, most of all where that element is among its competing phases.", "r²SCAN can give a metal moments that are too large, or that the real one lacks, and can choose the wrong order."], "caution": "Some of these results are doubtful; see the notes after them.", "structure": {"cell": {"a": 4.21, "c": 11.09}, "sites": [["Dy", "2g", 0, 0, 0.3077], ["Fe", "1a", 0, 0, 0], ["Ga", "2e", 0, 0.5, 0.5], ["Ga", "2h", 0.5, 0.5, 0.3061], ["Ga", "4i", 0, 0.5, 0.1174]], "relaxed_in": "r²SCAN", "starting_structure": "a calculated one from the Materials Project"}, "values": {"magnetic_order_without_4f_moments": "antiferromagnetic", "kind_of_order_is_decided_in_this_method": true, "net_moment_without_4f_moments_μB_per_formula_unit": 0.0, "site_moments_without_4f_moments_μB": {"Fe": [2.03, -2.03]}, "list_of_orders": [{"order": "the ground state's order (spins opposed in all of the Fe–Fe pairs at 4.20 Å and all at 11.10 Å)", "energy_meV_per_magnetic_atom": -175}, {"order": "spins opposed in all of the Fe–Fe pairs at 4.20 Å and none at 11.10 Å", "energy_meV_per_magnetic_atom": -162}, {"order": "spins opposed in half of the Fe–Fe pairs at 4.20 Å and none at 11.10 Å", "energy_meV_per_magnetic_atom": -54}, {"order": "spins opposed in half of the Fe–Fe pairs at 4.20 Å and all at 11.10 Å", "energy_meV_per_magnetic_atom": -45}, {"order": "parallel spins", "energy_meV_per_magnetic_atom": 0}]}, "ground_state": {"method": "r²SCAN", "program": "our DFT code", "energy_above_hull_meV_per_atom": 16}, "notes_on_the_results": {"notes": ["By their coarse meshes of k-points, the list's energies can be several meV off.", "Spins are opposed in all of the Fe–Fe pairs at 4.21 Å and in none at 5.95 Å. The spins form alternating (111) layers, 2.9 Å apart.", "This is the lowest state found from 11 collinear starts. The list's distances and energies, per Fe, are from rougher runs with fewer k-points, on the structure relaxed from parallel spins. With the two compared states relaxed and with the full k-points, this state lies 170 meV per Fe below parallel spins. The list leaves out further states, from −22 up."]}}